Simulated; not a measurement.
{"formula": "Ti4RhPd", "space_group": "Cmmm", "property": "optical response and colour of a metal", "method": {"name": "r²SCAN", "program": "dft", "known_error": "In our tests on 21 metals, its reflectance near 633 nm missed the measured one by 4 percentage points in the median, but by 19 to 28 in copper, TiN and AuAl₂, and in an earlier test by 38 in VN."}, "notes": ["The spectrum is that of independent particles, without local fields or spin–orbit coupling. The free electrons' damping isn't calculated, but taken as 0.1 eV. The transitions between bands are smeared by 0.1 eV, and their lifetimes, which would smooth peaks and dips, are left out.", "A reflectance is a flat surface's at normal incidence, and the colour is that of its mirror reflection in daylight. They and ε are means over polarisations. The film is free-standing and has that mean ε, and the sunlight is AM1.5G. The sphere is far smaller than the wavelength, and a value for a range is a mean over photon energy.", "The lowest plasmon is taken as the first energy at which ε₁ rises through zero with an ε₂ under 2, or under 5 if that zero is sharp. The strongest peak of energy loss can lie far higher. Over 8 eV ε₁ often grazes zero, so the plasmon can be many eV wide, and another zero could have counted. Its energy hasn't been tested against measurement."], "structure": {"cell": {"a": 4.345, "b": 9.906, "c": 4.341}, "sites": [["Ti", "4i", 0, 0.3368, 0], ["Ti", "4j", 0, 0.1619, 0.5], ["Rh", "2a", 0, 0, 0], ["Pd", "2c", 0.5, 0, 0.5]], "relaxed_in": "r²SCAN", "starting_structure": "a calculated one from the Open Quantum Materials Database"}, "values": {"unscreened_plasma_energy_of_free_electrons_eV": 3.99, "least_unscreened_plasma_energy_over_polarisations_eV": 3.48, "polarisation_of_plasmon_and_onset": "along a", "lowest_plasmon_eV": 9.84, "interband_onset_eV": null, "reflectance_percent": {"450 nm": 56, "550 nm": 62, "633 nm": 62, "650 nm": 61}, "permittivity_at_633_nm": {"ε1": -1.2, "ε2": 33}, "interband_ε2": {"0.5 eV": 78, "0.75 eV": 41, "1 eV": 34, "1.25 eV": 33, "1.5 eV": 33, "2 eV": 32, "3 eV": 12, "5 eV": 9.0}, "plasmonic_quality_−ε1/ε2_at_633_nm": 0.04, "colour_CIELAB": {"L*": 83, "a*": -1, "b*": 5, "C*": 5}, "sunlight_absorbed_by_an_opaque_piece_percent": 39, "daylight_through_a_10_nm_film_percent": 16, "width_of_hyperbolic_range_eV": 0.0, "absorption_of_a_small_sphere_in_water_um2_per_um3": {"400 to 700 nm": 14, "700 to 1350 nm": 4.1}, "mean_interband_ε2_from_800_to_2500_nm": 40}, "ground_state": {"method": "r²SCAN", "program": "dft", "energy_above_hull_meV_per_atom": 13, "magnetic_order": "none"}, "notes_on_the_results": {"notes": ["The free electrons' plasma energy is 3.99 eV (4.3 along a, 3.5 along b and 4.1 along c). The plasmon is given for light polarised along a, where the crystal conducts best. That polarisation's ε₁ first rises through zero at 1.04 eV, but with an ε₂ of 38 that is too damped to count as a plasmon. The lowest zero that is sharp, or has little loss, is the plasmon at 9.84 eV.", "Up to 8 eV, the mean ε₂ of the transitions between bands has a local peak of 19 at 3.8 eV. For light polarised along a, the ε₂ of the transitions between bands is already over 1 at 0.3 eV, the lowest energy that is looked at, so no onset is given. A clear window, in which it stays under 1 just above the plasmon, is looked for only where the plasmon lies under 5 eV.", "At 633 nm, by axis, ε is −1.8 + 37i along a, 0.86 + 27i along b and −2.8 + 37i along c. Depending on the polarisation, it reflects 64% along a, 58% along b and 64% along c, a contrast of 6 points.", "Between 0.5 and 5 eV, a small sphere of it in water absorbs with its most prominent peak at 3.00 eV, where its cross-section for each volume is 25 μm² per μm³ and ε is −1.8 + 11i for the polarisation that absorbs most. By 5 eV that cross-section has risen further, to 55. The sphere's plasmon needs ε₁ near −3.5 and a small ε₂.", "From 2.78 eV to 3.15 eV, ε₁ is negative for one polarisation and positive for another, and that is the widest of several such stretches. But to count as hyperbolic it has to be larger in size than ε₂ in both, and no such range is 0.05 eV wide. Within that stretch it comes nearest at 3.03 eV, where ε is −1.3 + 12i along a, 1.9 + 13i along b and −1.7 + 12i along c.", "The remaining notes are on the crystal's structure and ground state.", "Another structure of this formula, one from OQMD in space group P4/mmm, lies 7 meV per atom below the crystal."]}, "run_times": {"this_property": ["r²SCAN single point with independent-particle optics (6 atoms, 600 k-points, 300-point k-mesh for the optics, 101 bands, k·p interpolation between the k-points): 63 s on 4 vCPUs (AMD EPYC)."]}}